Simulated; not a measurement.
{"formula": "ZnS", "space_group": "F-43m", "property": "the electronic and static permittivities, Born charges and optical vibrations at Γ", "method": {"name": "the dielectric response, starting from the crystal as relaxed in r²SCAN+D4", "program": "our DFT code", "run_in": "r²SCAN+D4", "as_run": ["Our DFT code calculated the response to a field by perturbation theory in r²SCAN, and the vibrations at Γ from displacements in r²SCAN+D4, for the relaxed crystal."], "by_quantity": ["birefringence: r²SCAN, of the electrons alone, at long wavelengths; in size", "electronic permittivity: r²SCAN", "refractive index: r²SCAN, of the electrons alone, at long wavelengths"], "in_general": "Perturbation theory gives the electronic permittivity and, except in most magnets, the Born charges. Where it can't take the ground state's functional, another stands in. Harmonic vibrations give the ions' part. Against measurements, r²SCAN's electronic permittivity was typically 5% off (HSE06's 2%), at worst 31% high or 66% low, and the top frequency 3%. Across 120 crystals, r²SCAN's static permittivity was typically 4% off below 20, and 21% above. Our DFT code gives the electrons' response and force constants. A repeat uses VASP. Our own scripts take slopes where runs give only forces or Berry phases, impose symmetry and sum rules, find the modes, and apply Gonze and Lee's formulas."}, "notes": ["Our DFT code calculated the response to a field by perturbation theory in r²SCAN, and the vibrations at Γ from displacements in r²SCAN+D4, for the relaxed crystal."], "structure": {"cell": {"a": 5.369}, "sites": [["Zn", "4a", 0, 0, 0], ["S", "4c", 0.25, 0.25, 0.25]], "relaxed_in": "r²SCAN+D4", "starting_structure": "a measured one from the Crystallography Open Database"}, "values": {"electronic_permittivity": "5.43 (in r²SCAN)", "static_permittivity": 8.4, "refractive_index": "2.331 (in r²SCAN)", "birefringence": "0 (in r²SCAN)", "lowest_optical_vibration_at_Γ_in_cm⁻¹": 279, "highest_vibration_at_Γ_without_the_longitudinal_shift_in_cm⁻¹": 279, "highest_vibration_at_Γ_with_the_longitudinal_shift_in_cm⁻¹": 346}, "notes_on_the_results": {"notes": ["Electronic permittivity ε∞, with the ions held: 5.43. Well below the gap and above the vibrations, the mean gives a refractive index of 2.331.", "Born charges in e, as means over directions: Zn +1.97, S −1.97.", "Static permittivity, with the ions free and the cell held: 8.39. The ions' part comes from the vibration at 279 cm⁻¹, whose kinetic energy is 67% S and 33% Zn.", "Optical vibrations at Γ, without the longitudinal shift, in cm⁻¹: 279* (×3). Those marked * are infrared-active. With the field that a long polar wave brings, the highest frequency in any direction is 346 cm⁻¹."]}, "run_times": {"this_calculation": ["Our DFT code, r²SCAN+D4 finite-difference Γ-point phonons with their ground state (2 atoms, 7×7×7 k-mesh): 5 s on 4 vCPUs (Intel Xeon).", "Our DFT code, r²SCAN DFPT permittivity and Born charges with their ground state (2 atoms, 7×7×7 k-mesh, 8×8×8 k-mesh for the field's response in a reduced basis): 42 s on 4 vCPUs (Intel Xeon).", "Together these used 3.1 vCPU-minutes."]}}